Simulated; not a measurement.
{"series": "The resistance of the Σ97 (940)[001] symmetric tilt boundary in cubic conductors", "what_changes": "the conductor, and with it any crystal structure and the boundary's lowest form, such as which element lies on its plane", "about": "These values are gathered from the members' own records, and the series may have further members that aren't given here. A pair of members is compared in the methods that have both. The methods disagree on it if two put it in opposite orders, each by more than any stated margin, and it's otherwise too close to tell if one is within that margin. Signs are counted likewise. A percentage is null where the mean size is within the margin. Agreement between methods doesn't show that they're right.", "quantities": [{"quantity": "the specific resistance at 300 K, in fΩ m²", "methods_and_checks": ["Landauer transmission from plane-wave DFT, in r²SCAN, PBEsol and LAK (the meta-GGA of Lebeda, Aschebrock and Kümmel), across one flat, ordered boundary that r²SCAN relaxed from potentials' proposals. The resistance leaves out the perfect crystals' ballistic one. This method missed its lab check. As a share of what measured polycrystals show for each boundary crossed, which is itself uncertain by up to twofold, the median resistance of clean coincidence boundaries was about 90% in Al, 20% in Cu and 20% in Ni. Against less certain measurements it was about 50% in Au and 80% in Mo. Aluminium's coherent twin resisted 9 times as much as in its one measurement, in each of two programs. Earlier studies by this method missed too, as real boundaries in bulk metals resisted more than the calculated ones."], "members": [{"member": "Cu (fcc)", "r²SCAN": 0.149, "PBEsol": 0.147, "LAK": 0.153}, {"member": "Al (fcc)", "r²SCAN": 0.415, "PBEsol": 0.367, "LAK": 0.429}], "agreement": {"margin": 0.005, "all methods": {"on_each_member's_sign": {"agree": 2, "disagree": 0}, "on_each_pair's_order": {"agree": 1, "disagree": 0}}, "PBEsol against r²SCAN": {"on_each_member's_sign": {"agree": 2, "disagree": 0}, "on_each_pair's_order": {"agree": 1, "disagree": 0}, "mean_difference": -0.025, "mean_absolute_difference_as_percent_of_the_mean_size": 8.9, "mean_absolute_difference_in_changes_between_members_as_percent_of_their_mean_size": 17.3}, "LAK against r²SCAN": {"on_each_member's_sign": {"agree": 2, "disagree": 0}, "on_each_pair's_order": {"agree": 1, "disagree": 0}, "mean_difference": 0.009, "mean_absolute_difference_as_percent_of_the_mean_size": 3.2, "mean_absolute_difference_in_changes_between_members_as_percent_of_their_mean_size": 3.8}}}]}